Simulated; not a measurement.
{"formula": "Ba2ScIrO6", "space_group": "Fm-3m", "property": "band gap", "method": {"name": "HSE06, without phonons or spin–orbit coupling", "program": "dft", "known_error": "In our one test on a magnet of a 4d or 5d metal HSE06's gap was about 2 eV wider than the measured one, and in 44 magnetic insulators of 3d metals it missed by 0.7 eV on average."}, "notes": ["The least direct gap is taken within one spin.", "HSE06's band edges were sought on its k-mesh, at points where the ground state's bands lie at or near their edges, and where its own levels pointed to a narrower gap. So a place that symmetry doesn't fix is usually taken from those bands, and is only rough.", "HSE06 with spin–orbit coupling isn't set up here for magnets.", "Spin–orbit coupling, which is left out, may change this gap.", "An atomic sphere holds only a third to three quarters of a 4d or 5d ion's spin.", "Coordinates of k are in the reciprocal axes of the conventional cell.", "The remaining notes are on the crystal's structure and ground state.", "Without a U, r²SCAN can turn an insulating oxide or halide with moments into a metal.", "The magnetic orders were compared without spin–orbit coupling, which is strong on Ir, and can change which is lowest.", "r²SCAN can give a metal moments that are too large, or that the real one lacks, and can choose the wrong order."], "caution": "Some of these results are doubtful; see the notes after them.", "structure": {"cell": {"a": 8.145}, "sites": [["Ba", "8c", 0.25, 0.25, 0.25], ["Sc", "4a", 0, 0, 0], ["Ir", "4b", 0.5, 0.5, 0.5], ["O", "24e", 0.2577, 0, 0]], "relaxed_in": "r²SCAN", "starting_structure": "a guess, made by putting other elements into a known structure and scaling its cell"}, "values": {"band_gap_eV": 0.65, "gap_type": "indirect", "valence_top_at": "near k = (0.6, 0.6, 0.2)", "conduction_bottom_at": "Γ", "least_direct_gap_eV": 1.12, "least_direct_gap_at": "near k = (0.43, 0.24, 0.19)", "band_gap_with_spin_orbit_eV": null, "sizes_of_the_largest_moments_within_atomic_spheres_μB": {"Ir": 0.91, "O": 0.11}}, "ground_state": {"method": "r²SCAN", "program": "dft", "energy_above_hull_meV_per_atom": 0, "band_gap_eV": 0.0, "band_gap_with_spin_orbit_eV": 0.0, "magnetic_order": "ferromagnetic"}, "notes_on_the_results": {"notes": ["Both edges belong to the minority spin.", "HSE06's state is the lower of two that were found with the d or f orbitals filled differently, by 7 meV per atom.", "HSE06 can hold up moments and open a false gap in a compound of a 4d or 5d metal that is really a metal, as many ruthenates and molybdates are.", "The structure was relaxed as a metal's, since r²SCAN leaves it no gap.", "The remaining notes are on the crystal's structure and ground state.", "The crystal's relaxation began in space group P2_1/c with 20 atoms in the primitive cell, and ended within 0.03 Å of the higher symmetry of space group Fm-3m.", "The Ir ions lie on a symmetry axis and, by a rough count from the net moment, may have their d level partly filled. Uniform strains that split it led to no clearly lower state, but no run started from a Jahn–Teller distortion that alternates from ion to ion. So r²SCAN could have missed a gap that needs such a distortion, or an order of the orbitals or charges.", "By the formula's charges, its Ir has four 5d electrons, and in an octahedron spin–orbit coupling usually leaves such an ion with no moment (J = 0). So the real crystal may well have no moments on Ir, and no order of them. In our tests K₂OsBr₆ and Ba₂YIrO₆ kept their moments even with the coupling, though both are really non-magnetic (Warzanowski et al., doi:10.1103/PhysRevB.108.125120, 2023; and Hammerath et al., arXiv:1707.06027, 2017)."]}, "run_times": {"this_property": ["HSE06 single point with band energies, 5 runs (10 atoms, 5×5×5 k-mesh, spin-polarised): from 52 s (bands at 10 k-points) to 69 s (bands at 15 k-points) on 16 vCPUs (AMD EPYC), summing to 5.1 min.", "PBEsol+U single point, 4 runs (10 atoms, 16 k-points, spin-polarised): 7 to 9 s each on 4 vCPUs (AMD EPYC), summing to 32 s.", "PBEsol+U search for the lowest filling of the orbitals (10 atoms, 16 k-points, spin-polarised, light settings): 48 s on 4 vCPUs (AMD EPYC).", "Together these used 86 vCPU-minutes."]}}